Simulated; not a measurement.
{"formula": "CuV2O6", "space_group": "C2/m", "property": "core-level shift in X-ray photoemission", "of": {"line": "O 1s", "reference": "IrO₂, in space group 136"}, "method": {"name": "r²SCAN without spin–orbit coupling, with a core electron taken out of one atom in a supercell of 54 atoms, and the valence electrons relaxed (ΔSCF). Our own script subtracts the reference crystal's result", "program": "VASP 6.6.1, with our DFT code and pydefect 0.10.1 for a charged supercell's images", "known_error": "Our only tests on magnets were ten lines of Fe, Co, Ni, NiO, Co₃Sn₂S₂, CuBi₂O₄ and VN (to which r²SCAN gives moments), of which divalent Cu's lay 1.5 eV below the measured one, and the others from 0.7 below to 0.4 above, while in ionic oxides without moments most lines were about 1 eV too high."}, "notes": ["The spins were started in the crystal's antiferromagnetic order. The reference, IrO₂, is calculated with no moments allowed, so any shift includes what the moments themselves do.", "The hole leaves the supercell charged. The screening part includes a correction of +0.40 eV for its periodic images, with the electrons' permittivity of 5.6 to 6.7 that our DFT code gives in PBEsol+U.", "Counted from the valence band's top, as the known error's measurements of such crystals are too, a shift tells as much of that top as of the atom's charge. Counted from the Fermi level, as most spectra are, the line would lie higher by up to that top's real distance from the conduction band. The top is r²SCAN's, whose error differs between kinds of state, so a small shift between two crystals with unlike tops may be the functional's.", "The sites of O are numbered as the structure lists them, and a value without a site is the mean over its atoms.", "A positive shift is a higher binding energy than the reference's. The initial-state part is from the level's depth in the ground state, and the screening part is positive where the hole is screened less well than in the reference. Satellites, vibrations and surfaces are left out.", "The level's depth is from the crystal's own cell, and the screening part from two runs of the supercell with the same settings, with the hole and without. There the hole's atom is a species of its own, and the others may have softer PAW files.", "The reference was calculated at its measured structure.", "The remaining notes are on the crystal's structure and ground state.", "r²SCAN can choose the wrong magnetic order, or give one to a crystal that really has none."], "caution": "The crystal's structure or ground state is in some doubt; see the notes after the results.", "structure": {"cell": {"a": 9.199, "b": 3.502, "c": 6.507, "beta": 109.02}, "sites": [["Cu", "2a", 0, 0, 0], ["V", "4i", 0.1986, 0, 0.6646], ["O", "4i", 0.0372, 0, 0.7337], ["O", "4i", 0.3033, 0, 0.4278], ["O", "4i", 0.3464, 0, 0.892]], "relaxed_in": "r²SCAN", "starting_structure": "a calculated one from the Open Quantum Materials Database"}, "values": {"binding_energy_from_the_valence_band_top_eV": 528.38, "binding_energy_shift_eV": -1.62, "initial_state_part_eV": -2.42, "screening_part_eV": 0.8, "binding_energy_from_the_valence_band_top_by_site_eV": {"O1": 528.28, "O2": 528.3, "O3": 528.54}, "binding_energy_shift_by_site_eV": {"O1": -1.72, "O2": -1.7, "O3": -1.46}, "initial_state_part_by_site_eV": {"O1": -2.48, "O2": -2.62, "O3": -2.18}, "screening_part_by_site_eV": {"O1": 0.76, "O2": 0.92, "O3": 0.72}, "counted_from": "the valence band's top", "reference_counted_from": "the Fermi level"}, "ground_state": {"method": "r²SCAN", "program": "our DFT code", "energy_above_hull_meV_per_atom": 8, "magnetic_order": "antiferromagnetic"}, "notes_on_the_results": {"notes": ["The remaining notes are on the crystal's structure and ground state.", "The crystal lies 8 meV per atom above another structure of this formula, one from the Materials Project in space group P-1.", "Without a U, the gap in r²SCAN of a compound with moments on an open d shell can be several times too narrow."]}, "run_times": {"this_property": ["Our DFT code, PBEsol+U DFPT permittivity and Born charges with their ground state (18 atoms, 108 k-points, further k-points of its own for the field's response, spin-polarised): 60 s on 16 vCPUs (Intel Xeon).", "pydefect, image-charge correction: 2 s on 4 vCPUs (Intel Xeon).", "Its runs, timed or not, include those on its reference."]}}